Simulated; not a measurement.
{"formula": "Ge2SiSe4", "space_group": "P2_1/c", "property": "spin–orbit splittings at the band edges", "method": {"name": "r²SCAN with spin–orbit coupling", "program": "dft", "known_error": "In our tests on 11 semiconductors with no atom heavier than tellurium, r²SCAN's split-off energies were typically 5% under the measured ones (in Carrier and Wei, arXiv:cond-mat/0403409), while its gaps are usually too narrow, and its spin splittings have had only one test against measurement (Sakano et al., arXiv:1205.3005)."}, "notes": ["The bands, and so the gap, were made self-consistent with spin–orbit coupling, with no atom moved.", "The crystal has an inversion, which with time reversal keeps every level twofold, so no band's spins are split.", "The remaining notes are on the crystal's structure and ground state.", "The gap in r²SCAN+rVV10 is typically 20 to 30% too narrow, by our tests."], "structure": {"cell": {"a": 7.988, "b": 7.311, "c": 12.986, "beta": 107.87}, "sites": [["Ge", "4e", 0.0508, 0.093, 0.352], ["Ge", "4e", 0.4347, 0.6051, 0.1228], ["Si", "4e", 0.3034, 0.7507, 0.8537], ["Se", "4e", 0.1194, 0.7099, 0.9573], ["Se", "4e", 0.237, 0.5181, 0.7322], ["Se", "4e", 0.2553, 0.4756, 0.2669], ["Se", "4e", 0.4093, 0.2198, 0.5456]], "relaxed_in": "r²SCAN+rVV10", "starting_structure": "a guess, made by putting other elements into another crystal's structure, and relaxing or resizing it with learned potentials"}, "values": {"r²SCAN_gap_without_the_coupling_eV": 1.72, "r²SCAN_gap_with_the_coupling_eV": 1.7, "valence_top_at": "Γ", "conduction_bottom_at": "Γ", "valence_spin_splitting_meV": 0, "valence_spin_splitting_coefficient_α_eV_Å": 0, "conduction_spin_splitting_meV": 0, "conduction_spin_splitting_coefficient_α_eV_Å": 0}, "ground_state": {"method": "r²SCAN+rVV10", "program": "dft", "energy_above_hull_meV_per_atom": 36, "magnetic_order": "none"}, "notes_on_the_results": {"notes": ["Without the coupling, neither edge is a threefold level that lies clear of the other bands, so no split-off energy is given."]}, "run_times": {"this_property": ["r²SCAN single point (28 atoms, 12 k-points): 18 s on 4 vCPUs (AMD EPYC).", "r²SCAN single point (28 atoms, 60 k-points): 24 s on 16 vCPUs (AMD EPYC).", "r²SCAN single point with band energies (28 atoms, 12 k-points, bands at 42 k-points): 28 s on 16 vCPUs (AMD EPYC).", "r²SCAN single point with band energies (28 atoms, 12 k-points, bands at 5 k-points): 30 s on 4 vCPUs (AMD EPYC).", "r²SCAN+SOC single point with band energies (28 atoms, 12 k-points, with a search for the band edges over many further k-points): 60 s on 16 vCPUs (AMD EPYC).", "Together these used 33 vCPU-minutes."]}}